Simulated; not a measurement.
{"material": "amorphous Si₀.₈Hf₀.₂O₂ on SiGe", "family": "amorphous insulators on silicon, germanium and other cubic channels", "design": {"channel": "SiGe", "host": "Si", "guest": "Hf", "share": 0.2, "nitrogen": 0}, "what": "one periodic stack of amorphous Si₀.₈Hf₀.₂O₂ and SiGe(001), with two interfaces", "formula": "Hf9Ge44O106Si80", "method": "A stack is periodic, with two abrupt interfaces on SiGe(001), and has no native oxide, interlayer, hydrogen or fixed charge. The insulator has just enough extra anions to take the electrons of the faces' cut bonds. The channel is an unstrained, ordered cell of eight atoms, and not a random alloy. The insulator was melted and quenched between the faces by the learned potential PET-MAD, with every mass set to 25 u, under restraints that keep the channel whole, its back bonds free of anions, the anions apart and the film unpolarised. Then r²SCAN relaxed it for up to about eight steps at one k-point, with the channel's inner planes held, and lined up the two sides by the potentials at their atoms. The insulator's edges are medians over 6 cells of the glass alone, which PET-MAD quenched and r²SCAN relaxed. They are from PBE0 with 1/ε∞ of exact exchange, in one snapshot of PET-MAD's zero-point and 300 K vibrations. The channel's edges are HSE06's at r²SCAN's lattice, with the valence edge raised as spin–orbit coupling raises r²SCAN's. The code is our DFT code, but for the channel's lattice and spin–orbit shift and the glass's ε∞, which are VASP's.", "check_against_measurements": {"summary": "This method failed its check, against internal photoemission from one group on 12 channels and photoemission from seven groups on silicon. Between channels, a change in the insulator's conduction edge over the channel's valence edge was 0.68 eV off (root mean square), where 0.5 was allowed and predicting no change gives 0.70. A change of insulator was 0.69 eV off for electrons, against 0.64, and 0.87 for holes, against 0.92. Without silica, both were about twice as far off as predicting no change. Against internal photoemission, the conduction edges of insulators other than silica lay 0.5 eV too low on silicon, on average, and 0.5 eV too high on germanium. Barriers for holes were 0.7 eV too high on average, and Al₂O₃'s and HfO₂'s on silicon 0.9 to 2.3 eV too high. Nine of the alloy channels weren't compared, SiGe among them. The channel's gap, which the barrier for electrons subtracts, is unchecked, as are the density, the permittivity and the bonds.", "properties": {}}, "caveats": ["The potential feels no long-range field, and it sets where the ions near the interface end up, and so the interface's dipole. Melting eight pairs again in r²SCAN moved their mean barriers by up to 0.7 eV, and the standard errors leave that out.", "A stack has a gap if r²SCAN gives it over 0.3 eV at its one k-point. The others are averaged in, and the mean is unsound if they are the majority.", "By our own rule, a cell is partly crystallised if its cations' strongest Bragg peak is over half a perfect crystal's. Glassy ones have 0.15 to 0.4 of it, and some lie between.", "The hybrid's gaps of these glasses can miss those of real films by about 2 eV either way. Silica's is 9.9 eV against a measured 8.9 (Afanas'ev and Stesmans, 2000)."], "this_stack": {"electron_barrier_ev": 4.551, "hole_barrier_ev": 3.524, "r2scan_gap_at_one_k_point_ev": 0.403}, "mean_of_all_stacks": {"electron_barrier_ev": 3.393, "hole_barrier_ev": 4.682, "percent_with_a_gap": 90.0}, "partly_crystallised": false, "strongest_bragg_peak_of_the_cations": 0.245, "mean_atom_of_the_channel_faces": {"bonds_to_insulator_anions": 1.875, "bonds_to_insulator_cations": 0.0, "bonds_along_the_face": 0.0, "share_with_under_four_bonds": 0.125}, "largest_force_left_ev_angstrom": 1.098, "quench_ps": 13.8, "structure_from_learned_potential": {"lattice_angstrom": [[11.106, 0.0, 0.0], [0.0, 11.106, 0.0], [0.0, 0.0, 34.396]], "sites_fractional": [["Si", 0.0478, 0.0323, 0.4049], ["Ge", 0.2534, 0.2551, 0.4012], ["Si", 0.0244, 0.521, 0.3975], ["Ge", 0.2267, 0.7274, 0.4022], ["Si", 0.5271, 0.0245, 0.4066], ["Ge", 0.7385, 0.2283, 0.4001], ["Si", 0.5502, 0.5031, 0.4075], ["Ge", 0.7373, 0.7402, 0.4098], ["Si", 0.1265, 0.38, 0.3594], ["Ge", 0.392, 0.1272, 0.3634], ["Si", 0.1236, 0.876, 0.3633], ["Ge", 0.3901, 0.6142, 0.3694], ["Si", 0.6323, 0.3747, 0.3606], ["Ge", 0.8883, 0.1157, 0.3644], ["Si", 0.6219, 0.8768, 0.3669], ["Ge", 0.8813, 0.6373, 0.3641], ["Si", 0.0019, 0.2491, 0.3228], ["Ge", 0.2527, 0.0026, 0.324], ["Si", 0.0033, 0.7556, 0.3226], ["Ge", 0.2564, 0.5064, 0.3233], ["Si", 0.5071, 0.2534, 0.322], ["Ge", 0.7486, 0.9974, 0.3246], ["Si", 0.5026, 0.7487, 0.3259], ["Ge", 0.7548, 0.5071, 0.323], ["Si", 0.1223, 0.125, 0.2825], ["Ge", 0.3778, 0.375, 0.2825], ["Si", 0.1223, 0.625, 0.2825], ["Ge", 0.3778, 0.875, 0.2825], ["Si", 0.6223, 0.125, 0.2825], ["Ge", 0.8778, 0.375, 0.2825], ["Si", 0.6223, 0.625, 0.2825], ["Ge", 0.8778, 0.875, 0.2825], ["Si", 0.0027, 0.0, 0.2422], ["Ge", 0.2472, 0.25, 0.2422], ["Si", 0.0027, 0.5, 0.2422], ["Ge", 0.2472, 0.75, 0.2422], ["Si", 0.5027, 0.0, 0.2422], ["Ge", 0.7472, 0.25, 0.2422], ["Si", 0.5027, 0.5, 0.2422], ["Ge", 0.7472, 0.75, 0.2422], ["Si", 0.1223, 0.375, 0.2018], ["Ge", 0.3778, 0.125, 0.2018], ["Si", 0.1223, 0.875, 0.2018], ["Ge", 0.3778, 0.625, 0.2018], ["Si", 0.6223, 0.375, 0.2018], ["Ge", 0.8778, 0.125, 0.2018], ["Si", 0.6223, 0.875, 0.2018], ["Ge", 0.8778, 0.625, 0.2018], ["Si", 0.0027, 0.25, 0.1614], ["Ge", 0.2472, 0.0, 0.1614], ["Si", 0.0027, 0.75, 0.1614], ["Ge", 0.2472, 0.5, 0.1614], ["Si", 0.5027, 0.25, 0.1614], ["Ge", 0.7472, 0.0, 0.1614], ["Si", 0.5027, 0.75, 0.1614], ["Ge", 0.7472, 0.5, 0.1614], ["Si", 0.1223, 0.125, 0.1211], ["Ge", 0.3778, 0.375, 0.1211], ["Si", 0.1223, 0.625, 0.1211], ["Ge", 0.3778, 0.875, 0.1211], ["Si", 0.6223, 0.125, 0.1211], ["Ge", 0.8778, 0.375, 0.1211], ["Si", 0.6223, 0.625, 0.1211], ["Ge", 0.8778, 0.875, 0.1211], ["Si", 0.005, 0.0008, 0.0816], ["Ge", 0.251, 0.2486, 0.0793], ["Si", 0.9992, 0.5111, 0.0792], ["Ge", 0.2454, 0.7443, 0.0792], ["Si", 0.5021, 0.0013, 0.0828], ["Ge", 0.7461, 0.2505, 0.0819], ["Si", 0.5053, 0.4969, 0.0791], ["Ge", 0.7488, 0.7447, 0.079], ["Si", 0.1339, 0.3918, 0.0429], ["Ge", 0.3871, 0.1206, 0.0398], ["Si", 0.1136, 0.8721, 0.04], ["Ge", 0.3808, 0.6193, 0.0381], ["Si", 0.6228, 0.3646, 0.0387], ["Ge", 0.8845, 0.1329, 0.0441], ["Si", 0.6129, 0.8712, 0.0437], ["Ge", 0.8781, 0.6342, 0.032], ["Si", 0.9974, 0.2773, 0.0078], ["Ge", 0.2748, 0.9661, 0.0031], ["Si", 0.9615, 0.8087, 0.9932], ["Ge", 0.213, 0.544, 0.9972], ["Si", 0.5331, 0.2133, 0.9969], ["Ge", 0.7435, 0.0061, 0.0096], ["Si", 0.4875, 0.7646, 0.9988], ["Ge", 0.7707, 0.4643, 0.9972], ["O", 0.6318, 0.6412, 0.8208], ["O", 0.9711, 0.7198, 0.5664], ["O", 0.1904, 0.1989, 0.8395], ["O", 0.456, 0.3107, 0.7381], ["O", 0.2188, 0.0179, 0.9585], ["O", 0.4874, 0.441, 0.6726], ["O", 0.2641, 0.2418, 0.5474], ["O", 0.2114, 0.654, 0.8878], ["O", 0.9973, 0.9686, 0.8567], ["O", 0.2267, 0.1542, 0.4789], ["Si", 0.9969, 0.4328, 0.7784], ["Si", 0.9341, 0.0737, 0.8846], ["O", 0.2799, 0.0363, 0.695], ["O", 0.4714, 0.2432, 0.8124], ["Si", 0.7563, 0.6074, 0.7139], ["O", 0.4876, 0.6909, 0.7622], ["O", 0.2764, 0.6625, 0.5079], ["O", 0.096, 0.6662, 0.7032], ["Si", 0.5033, 0.8162, 0.6626], ["Hf", 0.7944, 0.3819, 0.5474], ["Hf", 0.8276, 0.3297, 0.8414], ["O", 0.0345, 0.0896, 0.9182], ["O", 0.8018, 0.0231, 0.8935], ["O", 0.6322, 0.3795, 0.5207], ["O", 0.3823, 0.2286, 0.6705], ["O", 0.7123, 0.453, 0.9502], ["O", 0.6937, 0.5589, 0.6746], ["O", 0.0364, 0.0295, 0.452], ["Si", 0.2885, 0.9798, 0.7386], ["O", 0.0613, 0.3822, 0.8183], ["O", 0.0961, 0.5356, 0.5861], ["Si", 0.558, 0.5593, 0.6586], ["Si", 0.5649, 0.7042, 0.5867], ["O", 0.5925, 0.9254, 0.5076], ["O", 0.4941, 0.6777, 0.6772], ["Hf", 0.3096, 0.7661, 0.8442], ["O", 0.247, 0.224, 0.924], ["O", 0.4522, 0.2737, 0.9628], ["O", 0.6324, 0.6194, 0.4147], ["Si", 0.4612, 0.9706, 0.4936], ["O", 0.0849, 0.4994, 0.918], ["O", 0.5694, 0.5777, 0.6115], ["O", 0.8544, 0.5141, 0.58], ["O", 0.558, 0.8141, 0.6185], ["O", 0.9551, 0.6357, 0.639], ["O", 0.4428, 0.7009, 0.561], ["Si", 0.0025, 0.582, 0.6802], ["Si", 0.4273, 0.3466, 0.7828], ["O", 0.7413, 0.0918, 0.8071], ["O", 0.8829, 0.416, 0.5005], ["Si", 0.4002, 0.3496, 0.6963], ["O", 0.3806, 0.8578, 0.9854], ["O", 0.2406, 0.3301, 0.6249], ["O", 0.6308, 0.1213, 0.4176], ["O", 0.8907, 0.5572, 0.7103], ["O", 0.7977, 0.9804, 0.7373], ["O", 0.5796, 0.702, 0.972], ["O", 0.9443, 0.4542, 0.4297], ["O", 0.2452, 0.4255, 0.8625], ["O", 0.9287, 0.198, 0.8615], ["Si", 0.3806, 0.5992, 0.5338], ["Hf", 0.1345, 0.0461, 0.8176], ["O", 0.682, 0.558, 0.7509], ["O", 0.0475, 0.8378, 0.7948], ["O", 0.2383, 0.06, 0.7719], ["Si", 0.2189, 0.5098, 0.8996], ["O", 0.2483, 0.8042, 0.4458], ["O", 0.4647, 0.9731, 0.4454], ["O", 0.8573, 0.6269, 0.9309], ["O", 0.5488, 0.0902, 0.8656], ["O", 0.6602, 0.2985, 0.8534], ["O", 0.3297, 0.4879, 0.557], ["O", 0.9999, 0.0987, 0.6019], ["O", 0.4356, 0.1023, 0.5109], ["O", 0.1475, 0.1326, 0.395], ["O", 0.8387, 0.4546, 0.881], ["Si", 0.1319, 0.3632, 0.7013], ["Si", 0.9704, 0.1804, 0.5633], ["Hf", 0.7363, 0.8256, 0.5138], ["O", 0.8272, 0.2099, 0.5592], ["O", 0.7648, 0.7538, 0.7164], ["Hf", 0.6812, 0.9818, 0.8526], ["O", 0.86, 0.3939, 0.7883], ["O", 0.8911, 0.8963, 0.5296], ["O", 0.2283, 0.0933, 0.6214], ["Si", 0.2362, 0.9066, 0.6764], ["Si", 0.9694, 0.5978, 0.5931], ["O", 0.4465, 0.2947, 0.8876], ["Si", 0.2499, 0.2088, 0.6505], ["O", 0.0872, 0.207, 0.9791], ["Si", 0.696, 0.8783, 0.7261], ["O", 0.8288, 0.8905, 0.8122], ["O", 0.2705, 0.4121, 0.706], ["O", 0.9746, 0.0679, 0.7852], ["O", 0.4495, 0.8571, 0.8184], ["O", 0.6266, 0.8747, 0.7676], ["O", 0.0266, 0.2624, 0.4637], ["O", 0.2041, 0.86, 0.7225], ["O", 0.3481, 0.8879, 0.5065], ["O", 0.4971, 0.4711, 0.7913], ["O", 0.8951, 0.3609, 0.989], ["O", 0.6476, 0.59, 0.8936], ["Si", 0.8399, 0.0176, 0.7821], ["Si", 0.1118, 0.0082, 0.6112], ["O", 0.7635, 0.774, 0.459], ["O", 0.0245, 0.5751, 0.7771], ["Si", 0.0806, 0.1383, 0.482], ["Hf", 0.1921, 0.3883, 0.5755], ["Si", 0.589, 0.6859, 0.8643], ["O", 0.1193, 0.9152, 0.6489], ["O", 0.106, 0.9173, 0.5746], ["Si", 0.1972, 0.3391, 0.828], ["O", 0.5479, 0.4206, 0.4456], ["O", 0.0376, 0.7758, 0.955], ["Hf", 0.1209, 0.7113, 0.7598], ["Si", 0.148, 0.1349, 0.9431], ["O", 0.6761, 0.7243, 0.5566], ["O", 0.2571, 0.6943, 0.795], ["O", 0.855, 0.9071, 0.9853], ["O", 0.2253, 0.9217, 0.8471], ["O", 0.142, 0.2285, 0.6829], ["Si", 0.5198, 0.4139, 0.493], ["Si", 0.5321, 0.2307, 0.8551], ["O", 0.7935, 0.2791, 0.4453], ["O", 0.4153, 0.9173, 0.7455], ["O", 0.0249, 0.1118, 0.5241], ["O", 0.4064, 0.3216, 0.4918], ["O", 0.3605, 0.8535, 0.6591], ["Si", 0.2432, 0.795, 0.4929], ["O", 0.6379, 0.1155, 0.985], ["O", 0.284, 0.3625, 0.7908], ["O", 0.9596, 0.7341, 0.8599], ["Si", 0.3332, 0.2065, 0.5093], ["O", 0.0588, 0.3626, 0.742], ["Si", 0.3662, 0.3095, 0.9257], ["Si", 0.4893, 0.8319, 0.7751], ["Si", 0.7625, 0.5307, 0.9131], ["O", 0.6449, 0.8193, 0.8699], ["O", 0.5966, 0.8942, 0.6903], ["Si", 0.5752, 0.5887, 0.7814], ["Si", 0.9562, 0.8458, 0.8313], ["Hf", 0.0162, 0.6646, 0.91], ["O", 0.1081, 0.8232, 0.5078], ["O", 0.027, 0.3128, 0.5644], ["O", 0.0607, 0.4508, 0.6717], ["O", 0.4461, 0.6799, 0.87], ["O", 0.3153, 0.4498, 0.9323], ["O", 0.1218, 0.6119, 0.4166], ["Si", 0.9111, 0.3503, 0.4607], ["O", 0.4815, 0.5513, 0.5028], ["Si", 0.019, 0.8406, 0.5453]]}, "structure_after_r2scan": {"lattice_angstrom": [[11.106, 0.0, 0.0], [0.0, 11.106, 0.0], [0.0, 0.0, 34.396]], "sites_fractional": [["Si", 0.0335, 0.0227, 0.4006], ["Ge", 0.2374, 0.2348, 0.4033], ["Si", 0.0165, 0.5242, 0.3977], ["Ge", 0.2204, 0.724, 0.4014], ["Si", 0.5237, 0.0187, 0.406], ["Ge", 0.7265, 0.2271, 0.3998], ["Si", 0.5464, 0.5059, 0.4048], ["Ge", 0.7324, 0.7423, 0.4086], ["Si", 0.1201, 0.3792, 0.3622], ["Ge", 0.3895, 0.1231, 0.3643], ["Si", 0.1198, 0.868, 0.3618], ["Ge", 0.3848, 0.6142, 0.3696], ["Si", 0.6274, 0.3731, 0.3597], ["Ge", 0.8765, 0.1166, 0.3639], ["Si", 0.619, 0.8746, 0.366], ["Ge", 0.8768, 0.6388, 0.3632], ["Si", 1.0, 0.2468, 0.3236], ["Ge", 0.2491, 0.0001, 0.324], ["Si", 0.9999, 0.7523, 0.321], ["Ge", 0.2532, 0.5014, 0.3243], ["Si", 0.5023, 0.2514, 0.3219], ["Ge", 0.7444, 0.9952, 0.3236], ["Si", 0.4996, 0.7463, 0.3255], ["Ge", 0.7527, 0.5046, 0.3226], ["Si", 0.1223, 0.125, 0.2825], ["Ge", 0.3778, 0.375, 0.2825], ["Si", 0.1223, 0.625, 0.2825], ["Ge", 0.3778, 0.875, 0.2825], ["Si", 0.6223, 0.125, 0.2825], ["Ge", 0.8778, 0.375, 0.2825], ["Si", 0.6223, 0.625, 0.2825], ["Ge", 0.8778, 0.875, 0.2825], ["Si", 0.0027, 0.0, 0.2422], ["Ge", 0.2472, 0.25, 0.2422], ["Si", 0.0027, 0.5, 0.2422], ["Ge", 0.2472, 0.75, 0.2422], ["Si", 0.5027, 0.0, 0.2422], ["Ge", 0.7472, 0.25, 0.2422], ["Si", 0.5027, 0.5, 0.2422], ["Ge", 0.7472, 0.75, 0.2422], ["Si", 0.1223, 0.375, 0.2018], ["Ge", 0.3778, 0.125, 0.2018], ["Si", 0.1223, 0.875, 0.2018], ["Ge", 0.3778, 0.625, 0.2018], ["Si", 0.6223, 0.375, 0.2018], ["Ge", 0.8778, 0.125, 0.2018], ["Si", 0.6223, 0.875, 0.2018], ["Ge", 0.8778, 0.625, 0.2018], ["Si", 0.0027, 0.25, 0.1614], ["Ge", 0.2472, 0.0, 0.1614], ["Si", 0.0027, 0.75, 0.1614], ["Ge", 0.2472, 0.5, 0.1614], ["Si", 0.5027, 0.25, 0.1614], ["Ge", 0.7472, 0.0, 0.1614], ["Si", 0.5027, 0.75, 0.1614], ["Ge", 0.7472, 0.5, 0.1614], ["Si", 0.1223, 0.125, 0.1211], ["Ge", 0.3778, 0.375, 0.1211], ["Si", 0.1223, 0.625, 0.1211], ["Ge", 0.3778, 0.875, 0.1211], ["Si", 0.6223, 0.125, 0.1211], ["Ge", 0.8778, 0.375, 0.1211], ["Si", 0.6223, 0.625, 0.1211], ["Ge", 0.8778, 0.875, 0.1211], ["Si", 0.0044, 0.0008, 0.0818], ["Ge", 0.2503, 0.2498, 0.0794], ["Si", 0.9989, 0.5115, 0.0787], ["Ge", 0.2444, 0.7443, 0.079], ["Si", 0.4974, 0.0049, 0.0822], ["Ge", 0.7455, 0.2508, 0.0816], ["Si", 0.5116, 0.4914, 0.0796], ["Ge", 0.7481, 0.7444, 0.0792], ["Si", 0.1358, 0.3932, 0.0427], ["Ge", 0.3818, 0.1235, 0.0378], ["Si", 0.1097, 0.8698, 0.0401], ["Ge", 0.3586, 0.5865, 0.0421], ["Si", 0.6223, 0.3623, 0.0368], ["Ge", 0.887, 0.1352, 0.0438], ["Si", 0.6173, 0.8785, 0.0451], ["Ge", 0.8747, 0.6326, 0.0315], ["Si", 0.9994, 0.2784, 0.0065], ["Ge", 0.2659, 0.9666, 0.0035], ["Si", 0.9593, 0.8045, 0.9938], ["Ge", 0.2018, 0.5455, 0.9943], ["Si", 0.5305, 0.213, 0.9949], ["Ge", 0.7458, 0.0095, 0.009], ["Si", 0.4954, 0.7845, 0.9989], ["Ge", 0.7699, 0.4622, 0.9962], ["O", 0.6216, 0.6273, 0.8192], ["O", 0.9475, 0.7182, 0.5628], ["O", 0.1782, 0.1831, 0.837], ["O", 0.4358, 0.3084, 0.7334], ["O", 0.2066, 0.0085, 0.9582], ["O", 0.4546, 0.442, 0.6674], ["O", 0.2287, 0.2504, 0.5341], ["O", 0.2007, 0.6407, 0.8839], ["O", 0.9864, 0.9567, 0.8539], ["O", 0.2163, 0.1757, 0.4638], ["Si", 0.9804, 0.4168, 0.7735], ["Si", 0.9257, 0.0637, 0.8819], ["O", 0.2681, 0.0272, 0.6922], ["O", 0.4638, 0.2283, 0.807], ["Si", 0.7373, 0.5945, 0.7101], ["O", 0.4755, 0.6743, 0.7602], ["O", 0.2674, 0.6586, 0.5021], ["O", 0.0822, 0.653, 0.6991], ["Si", 0.4885, 0.8143, 0.6588], ["Hf", 0.7872, 0.3723, 0.5454], ["Hf", 0.8185, 0.3209, 0.8384], ["O", 0.0279, 0.0824, 0.9153], ["O", 0.7936, 0.012, 0.8911], ["O", 0.6246, 0.375, 0.5182], ["O", 0.3612, 0.2257, 0.6653], ["O", 0.7107, 0.4464, 0.9493], ["O", 0.6709, 0.5357, 0.6728], ["O", 0.0284, 0.0287, 0.448], ["Si", 0.2755, 0.9648, 0.735], ["O", 0.0449, 0.3593, 0.8124], ["O", 0.0768, 0.5366, 0.5813], ["Si", 0.5382, 0.5539, 0.6553], ["Si", 0.5482, 0.7015, 0.5835], ["O", 0.575, 0.9312, 0.5076], ["O", 0.4848, 0.6766, 0.6742], ["Hf", 0.2996, 0.7524, 0.8403], ["O", 0.2443, 0.2121, 0.9229], ["O", 0.4533, 0.2658, 0.9586], ["O", 0.6294, 0.6207, 0.4127], ["Si", 0.4436, 0.9698, 0.4919], ["O", 0.0808, 0.495, 0.9205], ["O", 0.5539, 0.5757, 0.6084], ["O", 0.8357, 0.5098, 0.5774], ["O", 0.5421, 0.8125, 0.6145], ["O", 0.9373, 0.6328, 0.6356], ["O", 0.4247, 0.6971, 0.5583], ["Si", 0.9849, 0.5739, 0.6761], ["Si", 0.4149, 0.3354, 0.7793], ["O", 0.7303, 0.0762, 0.8033], ["O", 0.8734, 0.4181, 0.4992], ["Si", 0.3762, 0.3456, 0.6921], ["O", 0.372, 0.8532, 0.9884], ["O", 0.2229, 0.3223, 0.6163], ["O", 0.6244, 0.1167, 0.4187], ["O", 0.8737, 0.5504, 0.7063], ["O", 0.7869, 0.9631, 0.7338], ["O", 0.5434, 0.6607, 0.9844], ["O", 0.9267, 0.4643, 0.4287], ["O", 0.2175, 0.4111, 0.86], ["O", 0.917, 0.1871, 0.8585], ["Si", 0.3674, 0.596, 0.5299], ["Hf", 0.1235, 0.0308, 0.8145], ["O", 0.6723, 0.5481, 0.7492], ["O", 0.0343, 0.8203, 0.792], ["O", 0.2286, 0.0432, 0.7692], ["Si", 0.2083, 0.4975, 0.8972], ["O", 0.235, 0.8105, 0.4434], ["O", 0.4537, 0.9685, 0.4438], ["O", 0.8535, 0.618, 0.9291], ["O", 0.5408, 0.0788, 0.8618], ["O", 0.6513, 0.2869, 0.8495], ["O", 0.3113, 0.4838, 0.5515], ["O", 0.9886, 0.0924, 0.5958], ["O", 0.407, 0.1031, 0.5062], ["O", 0.1333, 0.1229, 0.3895], ["O", 0.8296, 0.4443, 0.8787], ["Si", 0.1065, 0.3509, 0.6954], ["Si", 0.9571, 0.1732, 0.5574], ["Hf", 0.7203, 0.8313, 0.5127], ["O", 0.8139, 0.1937, 0.5509], ["O", 0.7403, 0.7409, 0.7094], ["Hf", 0.6736, 0.9701, 0.8497], ["O", 0.8427, 0.3864, 0.7851], ["O", 0.8778, 0.901, 0.5272], ["O", 0.2169, 0.0865, 0.6154], ["Si", 0.2211, 0.9004, 0.6726], ["Si", 0.9488, 0.5963, 0.5898], ["O", 0.4347, 0.2823, 0.882], ["Si", 0.2323, 0.2052, 0.6436], ["O", 0.081, 0.2023, 0.9768], ["Si", 0.68, 0.8679, 0.7215], ["O", 0.8171, 0.8753, 0.8097], ["O", 0.2436, 0.4007, 0.7019], ["O", 0.9639, 0.0504, 0.7817], ["O", 0.4382, 0.844, 0.8149], ["O", 0.6126, 0.8606, 0.7632], ["O", 0.009, 0.2658, 0.4576], ["O", 0.1867, 0.8499, 0.7182], ["O", 0.3315, 0.8865, 0.5052], ["O", 0.4883, 0.4562, 0.7896], ["O", 0.8964, 0.3624, 0.9885], ["O", 0.6413, 0.5848, 0.8932], ["Si", 0.8287, 0.0012, 0.7785], ["Si", 0.0996, 0.0017, 0.6066], ["O", 0.75, 0.7794, 0.4581], ["O", 0.0174, 0.5571, 0.7728], ["Si", 0.0679, 0.1445, 0.475], ["Hf", 0.1686, 0.3903, 0.5691], ["Si", 0.5792, 0.6749, 0.8623], ["O", 0.1042, 0.9132, 0.6451], ["O", 0.0944, 0.9089, 0.5705], ["Si", 0.181, 0.3228, 0.8247], ["O", 0.5487, 0.4238, 0.4432], ["O", 0.0315, 0.7702, 0.9549], ["Hf", 0.1088, 0.6973, 0.756], ["Si", 0.1405, 0.127, 0.941], ["O", 0.659, 0.7233, 0.5531], ["O", 0.2458, 0.6832, 0.7906], ["O", 0.8522, 0.9026, 0.986], ["O", 0.212, 0.9055, 0.8441], ["O", 0.1207, 0.2194, 0.6746], ["Si", 0.5164, 0.4149, 0.4899], ["Si", 0.5233, 0.2182, 0.8501], ["O", 0.7766, 0.2849, 0.4444], ["O", 0.3993, 0.8964, 0.7413], ["O", 0.0255, 0.1149, 0.5183], ["O", 0.4012, 0.3239, 0.4853], ["O", 0.3442, 0.8462, 0.6546], ["Si", 0.2288, 0.7926, 0.4902], ["O", 0.6354, 0.1133, 0.9847], ["O", 0.2723, 0.3499, 0.7889], ["O", 0.9495, 0.7243, 0.859], ["Si", 0.3181, 0.2159, 0.5008], ["O", 0.0328, 0.3449, 0.7359], ["Si", 0.363, 0.2988, 0.9218], ["Si", 0.4765, 0.8163, 0.7716], ["Si", 0.7575, 0.5226, 0.9112], ["O", 0.6331, 0.8092, 0.8679], ["O", 0.5807, 0.8941, 0.6862], ["Si", 0.565, 0.575, 0.7796], ["Si", 0.9452, 0.8324, 0.8289], ["Hf", 0.012, 0.6602, 0.9093], ["O", 0.0918, 0.8132, 0.5047], ["O", 0.9996, 0.3116, 0.5612], ["O", 0.037, 0.4407, 0.666], ["O", 0.4361, 0.6679, 0.8677], ["O", 0.3123, 0.4389, 0.927], ["O", 0.1182, 0.6085, 0.4176], ["Si", 0.8945, 0.3568, 0.4583], ["O", 0.4739, 0.5496, 0.5008], ["Si", 0.0026, 0.8361, 0.5419]]}, "definitions": "The barrier for holes is the channel's valence edge less the insulator's, and that for electrons is the insulator's conduction edge less the channel's. By our own rule, the glass's valence edge passes over one filled level for every 20 anions, which in oxides usually puts it 0.2 to 0.7 eV under the highest, and with nitrogen can put it further. Its conduction edge passes over up to as many empty levels that are spread over fewer than ten atoms.", "run_times": ["r²SCAN and HSE06 on the channel's crystal in our DFT code (8 atoms): 40 s on 16 vCPUs (AMD EPYC).", "melt, quench and vibrations of the glass with PET-MAD, 6 runs (105 atoms): 878 to 936 s each on 4 vCPUs (Intel Xeon).", "r²SCAN relaxation of the glass in our DFT code, 6 runs (105 atoms): 92 to 231 s each on 16 vCPUs (AMD EPYC, Intel Xeon).", "levels of the glass in our DFT code, once with HSE06 and twice with dielectric-dependent PBE0, 6 runs (105 atoms): 227 to 608 s each on 16 vCPUs (AMD EPYC, Intel Xeon).", "melt and quench of the insulator on the channel with PET-MAD, 10 runs (239 atoms): 597 to 1,427 s each on 16 vCPUs (AMD EPYC, Intel Xeon).", "r²SCAN relaxation of the stack in our DFT code, 10 runs (239 atoms): 244 to 1,088 s each on 16 vCPUs (AMD EPYC, Intel Xeon)."]}